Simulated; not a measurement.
{"formula": "GaCl3", "space_group": "C2/m", "property": "relaxed structure and ground state", "method": {"name": "PBE+D3", "program": "dft", "in_general": "The crystal is relaxed with density functional theory in a plane-wave PAW code, using PBE+D3, with spin. That is PBE, a GGA functional, with the D3(BJ) correction for dispersion forces. DFT starts from a learned potential's guess (PET-MAD or PET-OMat) where that lies near the starting structure, and from the starting structure too where the guess goes far. A few collinear magnetic orders are tried wherever a moment survives, and the relaxation keeps the starting symmetry unless such an order lowers it. All this is at 0 K, for perfectly ordered crystals, without zero-point energy, spin–orbit coupling or a Hubbard U."}, "structure": {"cell": {"a": 12.019, "b": 6.903, "c": 7.032, "beta": 125.63}, "sites": [["Ga", "4i", 0.1593, 0, 0.2336], ["Cl", "4g", 0, 0.2385, 0], ["Cl", "4i", 0.1905, 0, 0.5661], ["Cl", "4i", 0.324, 0, 0.2009]], "relaxed_in": "PBE+D3", "starting_structure": "a measured one from the Crystallography Open Database", "before_relaxation": {"space_group": "C2/m", "cell": {"a": 11.948, "b": 6.855, "c": 7.05, "beta": 125.69}, "sites": [["Ga", "4i", 0.1587, 0, 0.23], ["Cl", "4g", 0, 0.2369, 0], ["Cl", "4i", 0.1924, 0, 0.5591], ["Cl", "4i", 0.3213, 0, 0.1953]]}}, "values": {"volume_Å3_per_atom": 29.64, "density_g_per_cm3": 2.47, "formation_energy_eV_per_atom": -1.211, "band_gap_eV": 4.0, "least_direct_gap_eV": 4.03, "magnetic_order": "none"}, "measured": ["Measured at an unlisted temperature: a = 11.948 Å, b = 6.855 Å, c = 7.050 Å and β = 125.69° (Zeitschrift für Kristallographie 219, 88, 2004; COD 8103997). The relaxed volume is 1.1% larger. In the measured cell, the relaxed fractional coordinates put every atom within 0.07 Å of its measured place."], "notes_on_the_results": {"notes": ["Relaxed GaCl₃: space group C2/m, 8 atoms in the primitive cell, 29.64 Å³ per atom, 2.47 g/cm³", "Neighbours: Ga has 4 Cl (1 at 2.12, 1 at 2.14 and 2 at 2.33 Å) [GaCl₄ tetrahedron, angles 90 to 123°]. Cl1 has 2 Ga at 2.33 Å (90° apart). Cl2 has 1 Ga at 2.14 Å. Cl3 has 1 Ga at 2.12 Å. The shortest Ga–Ga distance is 3.29 Å.", "The strongest bonds, judged by their lengths, form separate Ga₂Cl₆ groups, and the shortest contact between those is Cl–Cl at 3.61 Å.", "Formation energy: −1.211 eV per atom, from α-Ga (space group Cmce) and Cl₂ molecules.", "Magnetism: no moments survive from a start with parallel spins.", "Band gap (PBE+D3): 4.00 eV, indirect, from a point near k = (0.11, 0, 0.17) to Γ. At their nearest, the two edges' k-points lie 0.23 Å⁻¹ apart. The least direct gap is 4.03 eV, at Γ. Here k is in the reciprocal axes of the conventional cell."]}, "run_times": {"this_calculation": ["PBE+D3 single point (8 atoms, 48 k-points, spin-polarised): 5 s on 4 vCPUs (AMD EPYC).", "PBE+D3 relaxation (8 atoms, 48 k-points, 7 steps): 8 s on 4 vCPUs (AMD EPYC).", "PBE+D3 relaxation (8 atoms, 180 k-points, 2 steps): 17 s on 16 vCPUs (Intel Xeon).", "PBE+D3 single point with band energies, 2 runs (8 atoms, 48 k-points): 4 s (bands at 24 k-points) and 6 s (bands at 69 k-points) on 4 vCPUs (AMD EPYC).", "s-dftd3, D3 dispersion energies at several volumes (8 atoms): 1 s on 4 vCPUs (AMD EPYC).", "Together these used 6.1 vCPU-minutes."]}}